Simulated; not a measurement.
{"formula": "LaPdGe3", "space_group": "P2/m", "property": "plasma frequency and Fermi velocity", "method": {"name": "r²SCAN", "program": "The DFT code and BoltzTraP2 26.3.1", "known_error": "In our tests on 28 metals, its plasma frequencies missed the measured ones by 13% in the median and were mostly too high, most of all in the magnets Fe and FeSn, at 1.7 and 2.6 times the measured."}, "notes": ["BoltzTraP2 interpolated the bands from 2062 irreducible k-points. The sums over the Fermi surface are at 300 K, without spin–orbit coupling. The plasma frequency is Drude's, unscreened. All electrons are taken to have one mean free path λ, which isn't calculated. Correlations that make electrons heavier are left out."], "caution": "The crystal's structure or ground state is in some doubt; see the notes after the results.", "structure": {"cell": {"a": 4.328, "b": 4.28, "c": 11.515, "beta": 100.78}, "sites": [["La", "2m", 0.1681, 0, 0.335], ["Pd", "2n", 0.4176, 0.5, 0.7796], ["Ge", "2m", 0.3753, 0, 0.8942], ["Ge", "2n", 0.0385, 0.5, 0.1083], ["Ge", "2n", 0.2793, 0.5, 0.5603]], "relaxed_in": "r²SCAN", "starting_structure": "a calculated one from the Alexandria database"}, "values": {"plasma_frequency_eV": 3.71, "rms_fermi_velocity_1e5_m_per_s": 5.92, "resistivity_times_mean_free_path_1e-16_ohm_m2": 23.0, "lowest_plasma_frequency_eV": 2.26, "highest_plasma_frequency_eV": 4.4, "resistivity_times_mean_free_path_along_best_axis_1e-16_ohm_m2": 17.4, "resistivity_times_mean_free_path_along_worst_axis_1e-16_ohm_m2": 53.7}, "ground_state": {"method": "r²SCAN", "program": "dft", "energy_above_hull_meV_per_atom": 32, "magnetic_order": "none"}, "notes_on_the_results": {"notes": ["The plasma frequency is 4.40 eV along b, 4.09 at 6° from a and 2.26 at 6° from the normal to the ab plane, with a root mean square of 3.71. On their own k-mesh, these sums have 0.31 states per eV and atom at the Fermi level.", "The resistivity times λ is 17.4 × 10⁻¹⁶ Ω m² along b, 18.4 at 6° from a and 53.7 at 6° from the normal to the ab plane, with a harmonic mean of 23.0.", "The remaining notes are on the crystal's structure and ground state.", "Another structure of this formula, one built by analogy with a form of LaNiGe₃, in space group I4mm, lies 30 meV per atom below the crystal."]}, "run_times": {"this_property": ["r²SCAN single point with band energies, 8 runs (10 atoms, 243 k-points): from 20 s (bands at 104 k-points) to 40 s (bands at 741 k-points) on 16 vCPUs, summing to 4.0 min.", "BoltzTraP2, band interpolation and Boltzmann transport, 4 runs (10 atoms, 5 bands): from 5 s (104 irreducible k-points) to 36 s (2,062 irreducible k-points) on 4 vCPUs (AMD EPYC), summing to 55 s.", "Together these used 68 vCPU-minutes."]}}